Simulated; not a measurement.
{"formula": "Pd2BiAs", "space_group": "R-3m", "property": "orbital make-up of the electronic states", "method": {"name": "r²SCAN, with Löwdin's projections of the states", "program": "our DFT code", "known_error": "In our tests on 61 crystals, our DFT code and VASP agreed within 0.05 eV on a centre and 1 point on a share nine times in ten, but another choice of orbitals often changes a share by 10 to 60% of itself, and typically moves a centre by 0.1 eV, or by 0.3 for an early metal's d and 0.7 for a metal's p."}, "notes": ["Our DFT code projects the states on free atoms' orbitals, made orthogonal by Löwdin's method, and our own script averages over energy, so counts and shares are approximate.", "A shell's centre is the mean energy of the middle 80% of its filled states, over all its element's atoms, and its marks are the means around their 10% and 90% points. Its count includes its share of the bonds, so a formally empty shell has one too.", "Energies are from the Fermi level, and states are counted down to −12 eV, or −17 for Bi 6s, Bi 6p, As 4s and As 4p. A shell may have gaps between its marks, so its centre is a mean and needn't be a level. Weight in a distant band can pull a mark far out, and the centre too.", "Densities of states are of both spins, and are converged to about 5%, except beside narrow peaks and in dips. Those at the Fermi level are averaged over about 0.1 eV, so beside a steep edge they take in its tail.", "The rest of the states lies in shells that aren't named, such as most elements' outer s, or in no orbital, as between the atoms. Most metals' empty p shells aren't projected on, so their neighbours' counts and shares take in part of that weight.", "These states are calculated without spin–orbit coupling, which would split Bi 6p."], "values": {"filled_shells": {"Pd 4d": {"electrons_per_atom": 9.2, "centre_eV": -3.35, "lower_mark_eV": -5.3, "upper_mark_eV": -1.7}, "Bi 6s": {"electrons_per_atom": 1.9, "centre_eV": -10.82, "lower_mark_eV": -12.0, "upper_mark_eV": -4.6}, "Bi 6p": {"electrons_per_atom": 2.9, "centre_eV": -3.08, "lower_mark_eV": -5.8, "upper_mark_eV": -0.8}, "As 4s": {"electrons_per_atom": 1.7, "centre_eV": -11.52, "lower_mark_eV": -12.9, "upper_mark_eV": -3.3}, "As 4p": {"electrons_per_atom": 3.4, "centre_eV": -4.34, "lower_mark_eV": -6.4, "upper_mark_eV": -0.7}}, "states_at_the_fermi_level_per_eV_per_atom": 0.42, "mean_states_per_eV_per_atom_in_ranges_from_the_fermi_level": {"−1.5 to 0 eV": 0.51, "−0.3 to 0 eV": 0.41, "0 to 0.3 eV": 0.44, "0 to 1.5 eV": 0.48}, "shares_at_the_fermi_level_percent": {"As 4p": 32, "Pd 4d": 31, "Bi 6p": 22, "As 4s": 2, "Bi 6s": 1, "the rest": 11}, "states_at_the_fermi_level_per_eV_per_atom_of_its_element": {"Pd 4d": 0.26, "Bi 6s": 0.02, "Bi 6p": 0.37, "As 4s": 0.04, "As 4p": 0.55}}, "structure": {"cell": {"a": 4.18, "c": 15.753}, "sites": [["Pd", "6c", 0, 0, 0.2174], ["Bi", "3a", 0, 0, 0], ["As", "3b", 0, 0, 0.5]], "relaxed_in": "r²SCAN", "starting_structure": "a calculated one from the Alexandria database"}, "ground_state": {"method": "r²SCAN", "program": "our DFT code", "energy_above_hull_meV_per_atom": 124, "magnetic_order": "none"}, "notes_on_the_results": {"notes": ["Within 1.5 eV of the Fermi level the density of states, per eV and atom and averaged over about 0.1 eV, is highest (0.79) at the lower end of that range. Within 1.5 eV of the Fermi level it is lowest (0.40) at −0.20 eV.", "The remaining notes are on the crystal's structure and ground state.", "Another structure of this formula, one from Alexandria in space group P2_1/c, lies 98 meV per atom below the crystal."]}, "run_times": {"this_property": ["Our DFT code, r²SCAN single point with density of states (4 atoms, 10×10×10 k-mesh, 19×19×19 k-mesh for the density of states): 18 s on 16 vCPUs (Intel Xeon)."]}}